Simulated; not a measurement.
{"material": "GaN with Zn on 16.7% of the cation sites and Nb on 8.33% of the cation sites, stress-free", "series": ["GaN with 8 X on cation sites and 4 Nb on cation sites, in a cell of 48 formula units, stress-free: the element X changes", "GaN with 2n Zn on cation sites and n Nb on cation sites, in a cell of 48 formula units, stress-free: the number n changes", "GaN with 8 Zn on cation sites and 4 X on cation sites, in a cell of 48 formula units, stress-free: the element X changes"], "method": "Plane-wave PAW DFT in our DFT code, with static nuclei, in a neutral periodic cell of 48 formula units, Ga36Zn8Nb4N48. Structures were searched with the learned potential PET-MAD, which also proposed the steps, and relaxed on r²SCAN+rVV10's forces at the k-point (¼, ¼, ¼). Values in r²SCAN, PBEsol and LDA are each relaxed again in that functional, on its own lattice, and HSE06's are single points on the r²SCAN+rVV10 structures. Energies, gaps and charges are taken on four k-points that include Γ, after a search for lower electronic states, which also tries spin in the main method, and in the others if the gap is narrow. A gap is between the last filled and the first empty level there, a defect's included. The smooth cutoff is centred at 570 eV, or 510 eV in HSE06. The cell's size and c/a are free, and it keeps its hexagonal or cubic shape. The cations are in one fixed quasi-random arrangement. Coordinations are Hoppe's effective ones, with their weighted bond lengths. The layered structure is the wurtzite's own cell, relaxed with each column's mean buckling held at zero, so it needn't be a minimum. Rock salt and zinc blende have a quasi-random arrangement of their own. Two cells' levels are lined up by the mean electrostatic potential at their N atoms. There is no vibrational, surface or interface energy.", "known_errors": ["The checks against measurements give mean differences, for r²SCAN+rVV10 unless another method is named. Our marks were set beforehand. A value's is in brackets, and changes between compositions or stresses have to be within 50% of their size, with 80% going the right way.", "The lattice constant a, against AlScN and GaScN films: 0.8% off on 13 values (mark 1%); the changes are 31% off; 9 of 9 go the right way. This met our marks.", "The ratio c/a, against AlScN, AlBN, GaScN and ZnMgO films: 0.9% off on 20 values (mark 1.5%); the changes are 33% off; 12 of 12 go the right way. This met our marks.", "The HSE06 gap, against AlScN, AlBN, AlYN and ZnMgO films: 12% off on 13 values (mark 10%); the changes are 39% off; 7 of 8 go the right way. This missed our marks.", "The dopant's share past which rock salt is lower than wurtzite, against where it first appears in films: 33% off on 4 values (mark 25%). This missed our marks. It's 49% against 35 to 40% in AlScN, 37% against 58% in ZnMgO, and 19% against 30% in AlCrN.", "Other dopants weren't checked, nor the effects of vacancies or strain.", "VASP's r²SCAN+rVV10 differs by 1% on 7 energies (of 339 meV per formula unit on average).", "In undoped crystals, on 33 energies (of 350 meV per formula unit on average), the differences from the RPA are 3% for r²SCAN+rVV10, 5% for r²SCAN, 9% for PBEsol, 6% for LDA and 4% for HSE06.", "A doped cell's stress-free phases are searched twice, the second time harder. So a lower form may remain.", "Another quasi-random arrangement of the dopants changed 36 energies between phases by 5% on average, and 27 meV per formula unit at most."], "energy_over_the_wurtzite_phase_meV_per_formula_unit": {"layered hexagonal (held flat)": {"r²SCAN+rVV10": 366.9, "r²SCAN": 374.7, "PBEsol": 346.3, "LDA": 357.4, "HSE06": 370.8, "methods_agree_on_the_sign": "yes"}, "rock salt": {"r²SCAN+rVV10": 685.5, "r²SCAN": 739.9, "PBEsol": 657.9, "LDA": 670.3, "HSE06": 743.5, "methods_agree_on_the_sign": "yes"}, "zinc blende": {"r²SCAN+rVV10": 61.1, "r²SCAN": 61.0, "PBEsol": 55.2, "LDA": 56.2, "HSE06": 67.9, "methods_agree_on_the_sign": "yes"}}, "lowest_of_these": {"r²SCAN+rVV10": "wurtzite", "r²SCAN": "wurtzite", "PBEsol": "wurtzite", "LDA": "wurtzite", "HSE06": "wurtzite"}, "changes": {"from": "GaN, stress-free", "the layered hexagonal (held flat) phase's energy over the wurtzite phase's, in meV per formula unit": {"r²SCAN+rVV10": -123.3, "r²SCAN": -120.7, "PBEsol": -121.8, "LDA": -129.6, "HSE06": -118.9, "methods_agree_on_the_sign": "yes"}, "the rock salt phase's energy over the wurtzite phase's, in meV per formula unit": {"r²SCAN+rVV10": -205.8, "r²SCAN": -207.2, "PBEsol": -202.6, "LDA": -210.3, "HSE06": -211.6, "methods_agree_on_the_sign": "yes"}, "the zinc blende phase's energy over the wurtzite phase's, in meV per formula unit": {"r²SCAN+rVV10": 47.4, "r²SCAN": 47.0, "PBEsol": 43.6, "LDA": 45.4, "HSE06": 49.0, "methods_agree_on_the_sign": "yes"}, "the wurtzite phase's gap, in eV": {"r²SCAN+rVV10": -0.93, "r²SCAN": -0.89, "PBEsol": -0.72, "LDA": -1.03, "HSE06": -0.97, "methods_agree_on_the_sign": "yes"}, "the wurtzite phase's last filled and first empty levels, in eV": {"HSE06": [0.65, -0.33]}}, "phases": {"wurtzite": {"search": "PET-MAD relaxed 51 starts, of which 51 kept this phase, and r²SCAN+rVV10 refined 2.", "r²SCAN+rVV10": {"a_A": 3.214, "c_A": 5.202, "c_over_a": 1.618, "mean_u": 0.3773, "least_and_most_buckling_of_a_column_A": [0.56, 0.7], "volume_per_cation_site_A3": 23.27, "by_element": {"Ga": {"coordination": 3.9, "bond_A": 1.945, "bader_charge_e": 1.66}, "Zn": {"coordination": 3.9, "bond_A": 2.02, "bader_charge_e": 1.12}, "Nb": {"coordination": 3.9, "bond_A": 1.949, "bader_charge_e": 2.36}, "N": {"coordination": 3.9, "bond_A": 1.958, "bader_charge_e": -1.63}}}, "r²SCAN": {"a_A": 3.222, "c_A": 5.215}, "PBEsol": {"a_A": 3.217, "c_A": 5.21}, "LDA": {"a_A": 3.187, "c_A": 5.164}, "gap_eV": {"r²SCAN+rVV10": 1.44, "r²SCAN": 1.47, "PBEsol": 1.17, "LDA": 1.1, "HSE06": 2.29}}, "layered hexagonal (held flat)": {"r²SCAN+rVV10": {"a_A": 3.344, "c_A": 4.679, "c_over_a": 1.399, "mean_u": 0.5, "least_and_most_buckling_of_a_column_A": [0.0, 0.0], "volume_per_cation_site_A3": 22.65, "by_element": {"Ga": {"coordination": 3.7, "bond_A": 1.953, "bader_charge_e": 1.7}, "Zn": {"coordination": 3.6, "bond_A": 2.017, "bader_charge_e": 1.14}, "Nb": {"coordination": 3.9, "bond_A": 1.977, "bader_charge_e": 2.39}, "N": {"coordination": 3.7, "bond_A": 1.966, "bader_charge_e": -1.66}}}, "r²SCAN": {"a_A": 3.345, "c_A": 4.716}, "PBEsol": {"a_A": 3.346, "c_A": 4.692}, "LDA": {"a_A": 3.317, "c_A": 4.643}, "gap_eV": {"r²SCAN+rVV10": 1.21, "r²SCAN": 1.22, "PBEsol": 0.98, "LDA": 0.94, "HSE06": 1.93}, "last_filled_and_first_empty_levels'_shifts_from_the_wurtzite_phase_eV": {"HSE06": [0.05, -0.31]}}, "rock salt": {"search": "PET-MAD relaxed 51 starts, of which 51 kept this phase, and r²SCAN+rVV10 refined 2.", "r²SCAN+rVV10": {"a_A": 4.261, "volume_per_cation_site_A3": 19.34, "by_element": {"Ga": {"coordination": 5.8, "bond_A": 2.105, "bader_charge_e": 1.74}, "Nb": {"coordination": 5.4, "bond_A": 2.078, "bader_charge_e": 2.47}, "Zn": {"coordination": 5.8, "bond_A": 2.193, "bader_charge_e": 1.2}, "N": {"coordination": 5.7, "bond_A": 2.116, "bader_charge_e": -1.71}}}, "r²SCAN": {"a_A": 4.272}, "PBEsol": {"a_A": 4.268}, "LDA": {"a_A": 4.229}, "gap_eV": {"r²SCAN+rVV10": 1.51, "r²SCAN": 1.54, "PBEsol": 1.0, "LDA": 1.0, "HSE06": 2.29}, "last_filled_and_first_empty_levels'_shifts_from_the_wurtzite_phase_eV": {"HSE06": [-0.22, -0.22]}}, "zinc blende": {"search": "PET-MAD relaxed 51 starts, of which 51 kept this phase, and r²SCAN+rVV10 refined 2.", "r²SCAN+rVV10": {"a_A": 4.537, "volume_per_cation_site_A3": 23.35, "by_element": {"Ga": {"coordination": 3.9, "bond_A": 1.944, "bader_charge_e": 1.65}, "Nb": {"coordination": 3.9, "bond_A": 1.947, "bader_charge_e": 2.34}, "Zn": {"coordination": 3.8, "bond_A": 2.013, "bader_charge_e": 1.1}, "N": {"coordination": 3.9, "bond_A": 1.957, "bader_charge_e": -1.61}}}, "r²SCAN": {"a_A": 4.548}, "PBEsol": {"a_A": 4.542}, "LDA": {"a_A": 4.499}, "gap_eV": {"r²SCAN+rVV10": 0.79, "r²SCAN": 0.83, "PBEsol": 0.6, "LDA": 0.5, "HSE06": 1.53}, "last_filled_and_first_empty_levels'_shifts_from_the_wurtzite_phase_eV": {"HSE06": [0.28, -0.48]}}}, "r²SCAN+rVV10_structure_of_the_wurtzite_phase": {"cell_A": [[9.643, 0.0, 0.0], [0.0, 11.135, 0.0], [0.0, 0.0, 10.404]], "fractional_positions": {"Ga": "0.0000 0.9998 0.9980; 0.1630 0.2487 0.0003; 0.9968 0.1667 0.2478; 0.1579 0.4116 0.2518; 0.0000 0.0019 0.4998; 0.1634 0.2514 0.4935; 0.9938 0.1661 0.7522; 0.1587 0.4174 0.7537; 0.9975 0.4994 0.0007; 0.0014 0.6613 0.2523; 0.1663 0.9249 0.2535; 0.9973 0.4971 0.5010; 0.1595 0.7553 0.4977; 0.9944 0.6637 0.7520; 0.1618 0.9208 0.7570; 0.3333 0.1678 0.2534; 0.5011 0.4080 0.2545; 0.5019 0.2496 0.4946; 0.3343 0.4911 0.9980; 0.5055 0.7546 0.9892; 0.5005 0.9313 0.2544; 0.5031 0.7560 0.4983; 0.5061 0.9204 0.7540; 0.8294 0.2472 0.9997; 0.6680 0.1663 0.2491; 0.6684 0.0012 0.4995; 0.8332 0.2506 0.4986; 0.6722 0.1656 0.7530; 0.8320 0.4152 0.7508; 0.6661 0.4963 0.9937; 0.8397 0.7526 0.9917; 0.8343 0.9242 0.2513; 0.6687 0.4928 0.5047; 0.8383 0.7539 0.5017; 0.6744 0.6637 0.7515; 0.8342 0.9186 0.7528", "Zn": "0.1593 0.7548 0.9958; 0.3339 0.9970 0.0017; 0.5063 0.2482 0.0019; 0.3324 0.0006 0.4971; 0.5058 0.4154 0.7563; 0.3320 0.4916 0.4990; 0.6673 0.0016 0.9999; 0.8390 0.4107 0.2526", "Nb": "0.3332 0.1677 0.7454; 0.3301 0.6668 0.2484; 0.3332 0.6659 0.7503; 0.6711 0.6666 0.2457", "N": "0.0004 0.9996 0.1877; 0.1659 0.2485 0.1874; 0.9984 0.1662 0.4368; 0.1585 0.4158 0.4366; 0.9994 0.0018 0.6871; 0.1613 0.2528 0.6866; 0.9991 0.1677 0.9381; 0.1644 0.4158 0.9403; 0.0047 0.5030 0.1859; 0.1670 0.7506 0.1965; 0.9986 0.6651 0.4396; 0.1592 0.9155 0.4386; 0.9984 0.5000 0.6893; 0.1636 0.7508 0.6880; 0.9959 0.6608 0.9360; 0.1615 0.9202 0.9376; 0.3325 0.0019 0.1960; 0.4996 0.2476 0.1958; 0.3314 0.1739 0.4414; 0.5062 0.4164 0.4390; 0.3338 0.9971 0.6952; 0.5031 0.2449 0.6848; 0.3268 0.1729 0.9265; 0.5000 0.4208 0.9459; 0.3312 0.4985 0.1919; 0.4996 0.7524 0.1862; 0.3330 0.6745 0.4347; 0.5068 0.9149 0.4391; 0.3232 0.5050 0.6948; 0.5042 0.7477 0.6860; 0.3384 0.6614 0.9372; 0.5002 0.9121 0.9346; 0.6680 0.9992 0.1950; 0.8325 0.2445 0.1858; 0.6686 0.1659 0.4394; 0.8328 0.4165 0.4443; 0.6692 0.9992 0.6866; 0.8342 0.2506 0.6868; 0.6719 0.1681 0.9331; 0.8333 0.4156 0.9392; 0.6598 0.5058 0.1879; 0.8384 0.7503 0.1877; 0.6685 0.6655 0.4342; 0.8346 0.9163 0.4390; 0.6721 0.5034 0.6888; 0.8339 0.7515 0.6873; 0.6704 0.6665 0.9413; 0.8397 0.9138 0.9366"}}, "run_times": ["one phase's search with PET-MAD, and its r²SCAN+rVV10 relaxations in our DFT code, 6 runs (96 atoms): 125 to 247 s each on 8 vCPUs (AMD EPYC, Intel Xeon).", "one route's r²SCAN+rVV10 relaxations and elastic bands in our DFT code, with starts and steps from PET-MAD (96 atoms): 1,287 s on 8 vCPUs (Intel Xeon).", "r²SCAN+rVV10 single points in our DFT code, with a search for lower electronic states and Bader charges (96 atoms): 851 s on 8 vCPUs (AMD EPYC).", "the phases, bands and saddle relaxed again in r²SCAN, in our DFT code, with steps from PET-MAD (96 atoms): 763 s on 8 vCPUs (Intel Xeon).", "r²SCAN single points in our DFT code, with a search for lower electronic states (96 atoms): 799 s on 8 vCPUs (Intel Xeon).", "the phases, bands and saddle relaxed again in PBEsol, in our DFT code, with steps from PET-MAD (96 atoms): 544 s on 8 vCPUs (Intel Xeon).", "PBEsol single points in our DFT code, with a search for lower electronic states (96 atoms): 410 s on 8 vCPUs (Intel Xeon).", "the phases, bands and saddle relaxed again in LDA, in our DFT code, with steps from PET-MAD (96 atoms): 465 s on 8 vCPUs (Intel Xeon).", "LDA single points in our DFT code, with a search for lower electronic states (96 atoms): 459 s on 8 vCPUs (Intel Xeon).", "HSE06 single points in our DFT code, with a search for lower electronic states (96 atoms): 13,797 s on 16 vCPUs (Intel Xeon)."]}